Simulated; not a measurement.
{"material": "amorphous P₀.₆Mg₀.₄O₁.₆₃N₀.₁₈ on 4H-SiC", "family": "amorphous insulators on GaN and silicon carbide", "design": {"channel": "4H-SiC", "host": "P", "guest": "Mg", "share": 0.4, "nitrogen": 0.1}, "what": "one cell of amorphous P₀.₆Mg₀.₄O₁.₆₃N₀.₁₈", "formula": "Mg17N7O69P25", "method": "Quenched from the melt with the learned potential PET-MAD, which also gave the vibrations, and relaxed with its cell in r²SCAN (our DFT code). The gap with vibrations is from one snapshot, so its difference from the gap at rest is noisy. A gap is at Γ. It passes over one filled level for every 20 anions, and up to as many empty ones that are spread over fewer than ten atoms. The optical permittivity is from r²SCAN in VASP.", "check_against_measurements": {"summary": "Barriers for holes were compared with 18 photoemission values from three groups, mostly of simple oxides on GaN. A change of insulator within one group's values was 0.63 eV off, against 1.03 eV for predicting no change, but among the metal oxides alone it was hardly better than predicting no change. Barriers for electrons failed the same check (1.6 eV off, no better than no change), and oxynitrides, the interface's own dipole and the other properties are unchecked.", "properties": {"barrier for holes": {"bar": "missed, with an error in a change of 0.63 eV, where 0.5 was allowed and predicting no change gives 1.03", "least_change_taken_as_resolved": "0.65 eV"}}, "failed": {"barrier for electrons": "an error in a change of 1.63 eV, against a bar of 0.50 and 1.60 for predicting no change"}}, "known_limit": "Against 12 measured cases on GaN and SiC, ten of this method's conduction edges were within about 0.8 eV, as often high as low. MgO's was about 3 eV too low, and that of an oxide of Al and Ti 1.5 eV too high. So a change in the barrier for electrons between insulators was no better than predicting none.", "caveats": ["By our own rule, a cell is partly crystallised if its cations' strongest Bragg peak is over half a perfect crystal's. Glassy ones have 0.15 to 0.4 of it, and some lie between.", "The hybrid's gaps of these glasses can miss those of real films by about 2 eV either way. Silica's is 9.9 eV against a measured 8.9 (Afanas'ev and Stesmans, 2000), and MgO's barriers on GaN are 2.3 eV for holes and 0.1 for electrons, against a measured 1.2 and 2.8 (Supardan and colleagues, 2019)."], "quench_ps": 15.0, "partly_crystallised": false, "density_g_cm3": 2.357, "optical_permittivity_zz": 2.249, "gap_ev": {"r2scan": 5.425, "hse06": 6.459, "dielectric_dependent_pbe0": 9.14, "dielectric_dependent_pbe0_with_vibrations": 8.783}, "cations": {"Mg": {"anions_around": 4.706, "median_bond_angstrom": 2.027}, "P": {"anions_around": 4.0, "median_bond_angstrom": 1.545}}, "largest_force_left_ev_angstrom": 0.041, "structure_from_learned_potential": {"lattice_angstrom": [[11.99, 0.0, 0.0], [0.0, 11.99, 0.0], [0.0, 0.0, 11.99]], "sites_fractional": [["O", 0.777, 0.615, 0.6814], ["O", 0.8986, 0.202, 0.4461], ["O", 0.6985, 0.1455, 0.2677], ["O", 0.6689, 0.5511, 0.4655], ["P", 0.324, 0.0342, 0.8087], ["P", 0.8987, 0.1106, 0.0355], ["Mg", 0.5411, 0.6614, 0.9707], ["P", 0.4709, 0.5065, 0.1862], ["O", 0.1445, 0.4058, 0.0427], ["O", 0.1372, 0.0661, 0.5951], ["O", 0.2163, 0.2345, 0.1929], ["P", 0.6367, 0.0889, 0.7591], ["O", 0.5549, 0.1037, 0.1026], ["O", 0.1743, 0.8534, 0.6903], ["Mg", 0.8318, 0.5533, 0.5242], ["P", 0.1364, 0.1362, 0.6984], ["Mg", 0.6214, 0.9602, 0.0071], ["O", 0.2169, 0.8647, 0.4168], ["O", 0.37, 0.0491, 0.6928], ["Mg", 0.3159, 0.6916, 0.1161], ["O", 0.1796, 0.6152, 0.0596], ["Mg", 0.8724, 0.2207, 0.7333], ["O", 0.3917, 0.074, 0.9062], ["P", 0.2905, 0.7983, 0.7274], ["O", 0.2987, 0.0388, 0.1892], ["O", 0.265, 0.6801, 0.7569], ["Mg", 0.1347, 0.5821, 0.7299], ["O", 0.7948, 0.3927, 0.0457], ["O", 0.303, 0.4942, 0.9359], ["O", 0.5839, 0.5317, 0.6598], ["O", 0.5673, 0.191, 0.7334], ["O", 0.0231, 0.1678, 0.742], ["O", 0.8448, 0.9446, 0.3124], ["Mg", 0.836, 0.9383, 0.8185], ["O", 0.8334, 0.8139, 0.1447], ["O", 0.9019, 0.7033, 0.9862], ["O", 0.9869, 0.9212, 0.7527], ["O", 0.4531, 0.5757, 0.4955], ["O", 0.0654, 0.304, 0.5086], ["P", 0.4622, 0.1109, 0.3855], ["P", 0.0651, 0.8238, 0.7659], ["P", 0.5695, 0.5821, 0.5331], ["O", 0.4086, 0.3157, 0.9166], ["P", 0.7967, 0.7575, 0.0258], ["N", 0.595, 0.9896, 0.6684], ["O", 0.1594, 0.8826, 0.213], ["O", 0.4183, 0.4194, 0.0957], ["O", 0.703, 0.6729, 0.0475], ["P", 0.8068, 0.9331, 0.1956], ["N", 0.8955, 0.4213, 0.4297], ["P", 0.3814, 0.837, 0.954], ["Mg", 0.0753, 0.0129, 0.9018], ["P", 0.4188, 0.4296, 0.9633], ["O", 0.1019, 0.8292, 0.8902], ["O", 0.1465, 0.005, 0.0478], ["O", 0.7883, 0.1766, 0.0403], ["O", 0.8874, 0.0176, 0.129], ["O", 0.771, 0.8687, 0.6773], ["P", 0.0668, 0.6253, 0.4078], ["Mg", 0.0785, 0.2954, 0.1347], ["O", 0.2817, 0.723, 0.2723], ["P", 0.1646, 0.3518, 0.5819], ["O", 0.7575, 0.8555, 0.9521], ["P", 0.6191, 0.0705, 0.2065], ["O", 0.5912, 0.4772, 0.2029], ["O", 0.1229, 0.4457, 0.653], ["O", 0.0453, 0.5307, 0.3184], ["O", 0.4628, 0.6217, 0.1283], ["O", 0.9682, 0.6409, 0.4825], ["P", 0.1935, 0.8001, 0.3143], ["O", 0.629, 0.0605, 0.8829], ["N", 0.6792, 0.9545, 0.1675], ["N", 0.3145, 0.8652, 0.0668], ["P", 0.7297, 0.9778, 0.6279], ["Mg", 0.5085, 0.1882, 0.9437], ["O", 0.8818, 0.33, 0.6149], ["O", 0.507, 0.8603, 0.961], ["Mg", 0.2331, 0.0082, 0.4846], ["O", 0.535, 0.1827, 0.4569], ["O", 0.3762, 0.7106, 0.9483], ["N", 0.3281, 0.8871, 0.8341], ["O", 0.6026, 0.7068, 0.5891], ["O", 0.1786, 0.6036, 0.46], ["P", 0.7552, 0.2985, 0.9729], ["Mg", 0.0574, 0.6875, 0.9609], ["P", 0.9287, 0.3113, 0.4993], ["Mg", 0.3157, 0.5139, 0.4243], ["Mg", 0.7342, 0.5092, 0.1376], ["Mg", 0.8029, 0.0903, 0.387], ["O", 0.9123, 0.043, 0.9279], ["O", 0.2013, 0.2514, 0.6626], ["O", 0.2609, 0.379, 0.5067], ["P", 0.1816, 0.5084, 0.9852], ["Mg", 0.4845, 0.116, 0.6039], ["O", 0.6316, 0.2888, 0.9657], ["O", 0.608, 0.7017, 0.7959], ["P", 0.9335, 0.4516, 0.3043], ["O", 0.1069, 0.5447, 0.8874], ["N", 0.1977, 0.0796, 0.8063], ["O", 0.8191, 0.2879, 0.8655], ["O", 0.395, 0.0367, 0.4629], ["O", 0.975, 0.3535, 0.2398], ["Mg", 0.5327, 0.8342, 0.6846], ["O", 0.9989, 0.1798, 0.0562], ["O", 0.0785, 0.7348, 0.3295], ["O", 0.1921, 0.1041, 0.359], ["O", 0.382, 0.1831, 0.308], ["P", 0.2294, 0.9498, 0.1204], ["O", 0.0272, 0.708, 0.7365], ["O", 0.3926, 0.496, 0.2832], ["P", 0.2605, 0.1449, 0.2644], ["P", 0.6568, 0.6383, 0.6988], ["O", 0.5265, 0.0341, 0.3], ["O", 0.3785, 0.8136, 0.6401], ["O", 0.848, 0.526, 0.2502], ["O", 0.5098, 0.5069, 0.9265], ["O", 0.7464, 0.0011, 0.5074], ["N", 0.7682, 0.0805, 0.7176]]}, "structure_after_r2scan": {"lattice_angstrom": [[11.85, -0.038, 0.005], [-0.038, 11.942, 0.208], [0.005, 0.208, 11.9]], "sites_fractional": [["O", 0.7679, 0.5852, 0.7006], ["O", 0.8984, 0.1992, 0.453], ["O", 0.7051, 0.1401, 0.2667], ["O", 0.6581, 0.5284, 0.4825], ["P", 0.3232, 0.0424, 0.8183], ["P", 0.9002, 0.1047, 0.0332], ["Mg", 0.5412, 0.6627, 0.9741], ["P", 0.4713, 0.5042, 0.1887], ["O", 0.1418, 0.3965, 0.0086], ["O", 0.1398, 0.0703, 0.5915], ["O", 0.2171, 0.2243, 0.175], ["P", 0.6353, 0.1009, 0.7547], ["O", 0.5538, 0.1026, 0.107], ["O", 0.1853, 0.867, 0.6813], ["Mg", 0.822, 0.5149, 0.5441], ["P", 0.1368, 0.1404, 0.6932], ["Mg", 0.6204, 0.9642, 0.0066], ["O", 0.2381, 0.8582, 0.4163], ["O", 0.38, 0.0712, 0.7089], ["Mg", 0.3056, 0.6787, 0.1194], ["O", 0.1746, 0.6031, 0.0486], ["Mg", 0.8709, 0.2301, 0.7297], ["O", 0.3789, 0.0754, 0.9258], ["P", 0.3021, 0.8107, 0.7252], ["O", 0.2979, 0.0276, 0.1881], ["O", 0.2749, 0.6898, 0.7461], ["Mg", 0.145, 0.594, 0.6971], ["O", 0.8006, 0.3813, 0.0519], ["O", 0.3094, 0.4974, 0.9247], ["O", 0.5631, 0.5269, 0.6747], ["O", 0.5807, 0.2098, 0.7189], ["O", 0.022, 0.1773, 0.7287], ["O", 0.8473, 0.9348, 0.3155], ["Mg", 0.8392, 0.9371, 0.8184], ["O", 0.8322, 0.8074, 0.1476], ["O", 0.9036, 0.7116, 0.9807], ["O", 0.9869, 0.9262, 0.7382], ["O", 0.4457, 0.586, 0.4999], ["O", 0.0635, 0.3097, 0.5059], ["P", 0.461, 0.1151, 0.384], ["P", 0.0698, 0.8313, 0.7499], ["P", 0.5612, 0.5759, 0.5438], ["O", 0.4095, 0.3161, 0.922], ["P", 0.7967, 0.758, 0.0263], ["N", 0.5923, 0.0057, 0.6617], ["O", 0.1558, 0.87, 0.22], ["O", 0.4114, 0.4223, 0.0984], ["O", 0.7053, 0.6688, 0.0481], ["P", 0.8076, 0.9255, 0.1984], ["N", 0.8905, 0.4177, 0.4124], ["P", 0.3799, 0.8341, 0.9573], ["Mg", 0.0789, 0.0018, 0.9019], ["P", 0.4211, 0.4306, 0.9645], ["O", 0.1018, 0.8296, 0.8771], ["O", 0.1387, 0.9936, 0.0522], ["O", 0.7854, 0.1651, 0.0323], ["O", 0.8893, 0.0104, 0.1292], ["O", 0.7509, 0.8701, 0.6886], ["P", 0.0548, 0.6284, 0.4349], ["Mg", 0.0825, 0.2973, 0.1206], ["O", 0.2595, 0.6958, 0.2834], ["P", 0.164, 0.3574, 0.5796], ["O", 0.7541, 0.8596, 0.9549], ["P", 0.6211, 0.0663, 0.2101], ["O", 0.5931, 0.4726, 0.1997], ["O", 0.1185, 0.4417, 0.6573], ["O", 0.0539, 0.5418, 0.3375], ["O", 0.461, 0.6228, 0.1327], ["O", 0.9484, 0.6266, 0.501], ["P", 0.1896, 0.7908, 0.326], ["O", 0.6137, 0.07, 0.8787], ["N", 0.6783, 0.95, 0.1709], ["N", 0.3078, 0.8527, 0.071], ["P", 0.7275, 0.9859, 0.6318], ["Mg", 0.5034, 0.1866, 0.9588], ["O", 0.8734, 0.3442, 0.6043], ["O", 0.5061, 0.8592, 0.9703], ["Mg", 0.231, 0.0039, 0.4826], ["O", 0.5327, 0.1949, 0.4464], ["O", 0.3751, 0.7084, 0.9467], ["N", 0.3278, 0.8932, 0.8384], ["O", 0.6093, 0.6964, 0.5951], ["O", 0.1651, 0.6135, 0.4987], ["P", 0.7555, 0.2952, 0.9738], ["Mg", 0.0567, 0.6837, 0.9447], ["P", 0.9274, 0.3138, 0.4914], ["Mg", 0.3086, 0.5335, 0.4199], ["Mg", 0.7401, 0.5042, 0.1358], ["Mg", 0.813, 0.0843, 0.385], ["O", 0.9184, 0.0386, 0.9268], ["O", 0.2083, 0.2529, 0.6541], ["O", 0.2575, 0.3937, 0.5015], ["P", 0.1826, 0.5062, 0.9635], ["Mg", 0.4829, 0.1355, 0.6012], ["O", 0.6303, 0.2893, 0.9695], ["O", 0.6077, 0.6963, 0.8036], ["P", 0.9477, 0.4613, 0.2968], ["O", 0.1151, 0.5537, 0.8634], ["N", 0.1937, 0.0824, 0.8059], ["O", 0.8176, 0.293, 0.8638], ["O", 0.3924, 0.0462, 0.469], ["O", 0.0065, 0.3718, 0.2355], ["Mg", 0.5586, 0.8365, 0.6848], ["O", 0.9961, 0.1794, 0.057], ["O", 0.0677, 0.7457, 0.3634], ["O", 0.1873, 0.0977, 0.3507], ["O", 0.38, 0.1788, 0.2971], ["P", 0.2253, 0.9389, 0.1239], ["O", 0.0347, 0.7178, 0.7139], ["O", 0.3954, 0.4906, 0.2891], ["P", 0.2587, 0.1373, 0.2547], ["P", 0.65, 0.6236, 0.7116], ["O", 0.5282, 0.0325, 0.3076], ["O", 0.3973, 0.8345, 0.6451], ["O", 0.8689, 0.5366, 0.2306], ["O", 0.5178, 0.5063, 0.9319], ["O", 0.7581, 0.9997, 0.5117], ["N", 0.7713, 0.0828, 0.7224]]}, "run_times": ["r²SCAN and HSE06 on the channel's crystal in our DFT code (8 atoms): 8 s on 16 vCPUs (Intel Xeon).", "melt, quench and vibrations of the glass with PET-MAD, 6 runs (118 atoms): 2,331 to 2,691 s each on 4 vCPUs (AMD EPYC).", "r²SCAN relaxation of the glass in our DFT code, 5 runs (118 atoms): 237 to 1,331 s each on 16 vCPUs (Intel Xeon).", "levels of the glass in our DFT code, once with HSE06 and twice with dielectric-dependent PBE0, 5 runs (118 atoms): 442 to 679 s each on 16 vCPUs (Intel Xeon).", "r²SCAN relaxation of the glass in our DFT code, with no result: 1,671 s on 16 vCPUs (Intel Xeon).", "melt and quench of the insulator on the channel with PET-MAD, 10 runs (292 atoms): 684 to 2,014 s each on 16 vCPUs (AMD EPYC, Intel Xeon).", "r²SCAN relaxation of the stack in our DFT code, 10 runs (388 atoms): 291 to 726 s each on 16 vCPUs (AMD EPYC, Intel Xeon)."]}